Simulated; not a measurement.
{"formula": "Ba4P2I", "space_group": "R-3m", "property": "electric field gradients and quadrupole couplings", "method": {"name": "r²SCAN+rVV10", "program": "dft", "known_error": "In our tests on 74 crystals, 83 quadrupole couplings of various elements lay typically 10% from the measured ones, and within 25% four times in five, though small ones can be far off."}, "notes": ["The gradients are for atoms at rest. Vzz is the tensor's principal value of largest size. A coupling is the size of eQVzz/h, for the isotope's tabulated quadrupole moment Q (Stone, IAEA, INDC(NDS)-0833, 2021). A site's number counts its element's sites in the structure's order.", "Spin–orbit coupling is left out, which can move the gradients at and beside I. In our tests it moved some heavy elements' by next to nothing, and Bi's in Bi₂Se₃ by over half."], "caution": "Some of these results are doubtful; see the notes after them.", "values": {"sites": {"Ba1": {"Vzz_1e21_V_per_m2": -0.89, "asymmetry": 0.0, "isotope": "137Ba", "quadrupole_coupling_size_MHz": 5.06, "highest_NQR_line_MHz": 2.53}, "Ba2": {"Vzz_1e21_V_per_m2": 2.69, "asymmetry": 0.0, "isotope": "137Ba", "quadrupole_coupling_size_MHz": 15.4, "highest_NQR_line_MHz": 7.68}, "P": {"Vzz_1e21_V_per_m2": 1.03, "asymmetry": 0.0}, "I": {"Vzz_1e21_V_per_m2": 2.28, "asymmetry": 0.0, "Vzz_axis": "along c", "isotope": "127I", "quadrupole_coupling_size_MHz": 37.9, "highest_NQR_line_MHz": 11.4}}}, "structure": {"cell": {"a": 4.68, "c": 49.299}, "sites": [["Ba", "6c", 0, 0, 0.1187], ["Ba", "6c", 0, 0, 0.2829], ["P", "6c", 0, 0, 0.4178], ["I", "3a", 0, 0, 0]], "relaxed_in": "r²SCAN+rVV10", "starting_structure": "a calculated one from the Alexandria database"}, "ground_state": {"method": "r²SCAN+rVV10", "program": "dft", "energy_above_hull_meV_per_atom": 24, "magnetic_order": "none"}, "notes_on_the_results": {"notes": ["By Löwdin's projections, I's p orbital along the axis of Vzz holds 1.76 electrons, and the two across it 1.80 each on average. These counts move charge from anions to cations, so they compare only between sites with like neighbours, and to about 0.03 electron. In our tests an imbalance of under 0.2 electron followed the gradient poorly.", "At Ba1, Ba2 and P, a coarser mesh of k-points may change the gradient by up to a quarter, or by 0.04 × 10²¹ V/m² where it is small."]}, "run_times": {"this_property": ["r²SCAN+rVV10 single point with electric field gradients, 2 runs (7 atoms): 6 s (675 k-points) and 9 s (1,568 k-points) on 16 vCPUs (AMD EPYC).", "r²SCAN+rVV10 single point (7 atoms, 289 k-points): 19 s on 4 vCPUs (AMD EPYC).", "Together these used 5.3 vCPU-minutes."]}}